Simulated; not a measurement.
{"property": "capture of carriers at a defect's level", "host": "monoclinic HfO₂", "formula": "HfO2", "space_group": "P2_1/c", "defect": "Zr on a site of Hf next to a vacancy of O", "symbol": "Zr_Hf–v_O", "level": "(0/-1)", "lies_on": "site 1 of O's 2 kinds (4 Hf at a mean 2.20 Å in the crystal)", "series": ["Capture at the levels of Zr_Hf–v_O in monoclinic HfO₂", "Capture at the (0/-1) level of Zr_Hf in monoclinic HfO₂, alone and with a neighbouring defect", "Capture at the (0/-1) level of v_O in monoclinic HfO₂, alone and with a neighbouring defect"], "method": "Every value is calculated by DFT, and not measured, in our plane-wave PAW DFT code. Each is under its method's name: the screened hybrid HSE06; DD-r²SCAN, which is r²SCAN with a share of 1/ε∞ = 0.22 of unscreened exact exchange; the middle-range hybrid HISS; or plain r²SCAN, whose gap is too narrow. The cell has 144 sites, on r²SCAN's lattice, with one mean-value k-point and smooth cutoffs centred on 510 eV (HSE06 and HISS) and 540 eV (DD-r²SCAN and r²SCAN). Each charge's start came from a search of many sites, shapes and spins in r²SCAN and HSE06, on an earlier build. HSE06 relaxed those starts. To find two states that a downhill path joins, one charge's structure is then given the other charge and relaxed. Each method relaxed both states at those spins, and followed each along the line through the minima, with closed shells kept unpolarised. Lower electronic states were searched for at both minima's structures, and not at the other points. The points take a looser SCF tolerance than the default, which moved a test's energy by under 0.2 meV. Where the carrier leaves its orbital on the defect, the difference of the two curves is extended as a straight line. Levels have Kumagai and Oba's correction (Phys. Rev. B 89, 195205), and count from that method's own band edges. The ions beyond the cell are added, as a second vibration that a point charge displaces, to the relaxation energies, Huang–Rhys factors, light, barriers and cross-sections. Cross-sections follow Alkauskas, Yan and Van de Walle (Phys. Rev. B 90, 075202), on each method's anharmonic curves. All take HSE06's electron–phonon coupling with the bands within 26 meV of the edge, uncorrected for the cell's charge, and a point charge's Sommerfeld factor at HSE06's harmonic mean mass. That analysis is by our own code. There is no spin–orbit coupling, dispersion term, vibrational entropy or narrowing of the gap by vibrations.", "lab_check": {"result": "This kind missed most of the marks that were set before it was compared with measurements. Only its levels passed. The figures are HSE06's, mostly for Si, Ge and GaN, and no gate oxide or silicon nitride was checked.", "levels": "Passed in HSE06 and DD-r²SCAN, and missed in the other two. 55 of 57 were found, and missed by 0.13 eV on average (10% of the gap), and by up to 0.67. DD-r²SCAN's missed by 0.13, HISS's by 0.18 and r²SCAN's by 0.28. Differences within a host missed by 0.14 eV, which is 90% of their mean size, though those over 0.2 eV had the right sign in 93% of pairs. The only three in oxides (Ga₂O₃ and ZnO) were all about 0.4 eV too shallow (34 to 71% of their depth). HSE06's gaps of GaN and AlN are 8% too narrow, and the other hybrids' 5 to 16% too wide. Oxides' gaps may be further off.", "relaxation_energies": "Missed. 20 were too large by 0.17 eV on average (53% of the measured mean), as an offset and not a factor, and the other hybrids' were larger still. In GaN about 0.07 eV of that comes from how the measured ones are defined. Changes within a host were good to 28%, and those over 0.1 eV had the right sign in 96% of pairs. Ten phonon energies were 37% too low, largely as they leave out the ions beyond the cell.", "light": "Missed. All 16 energies were too low, by 0.45 eV on average (17%; DD-r²SCAN's missed by 12% and HISS's by 11%) and by up to 1.3 in ZnO, though changes over 0.2 eV within a host all had the right sign. Ten widths in GaN were within 11% on average, but their order was unreliable.", "cross_sections": "Missed badly. 30 of 44 got a value. The 16 that release under three times their relaxation energy were off by a median factor of 10, and by up to 10⁵. The other 14 were off by a median factor of about 6,000, and by up to 10¹⁰ or more, nearly all too low, as were all 7 at attractive centres.", "barriers": "Missed. The cross-sections' own had a value for only 11, which missed by 0.02 eV on average, or as much as their size. Of the 16 classical barriers on the curves, 8 were under 0.1 eV, and the rest were 0.12 to 2.3 eV. So a high barrier or a small cross-section here doesn't show that the real capture is slow."}, "known_error": "A random sample, of 69 levels of 25 defects, was repeated in HSE06 in a cell about twice as large, at one k-point. In gaps over 2 eV the levels moved by 0.3% of the gap on average, the relaxation energies by 1.5% of their mean and the barriers by 5% of theirs. In narrower gaps those were 1.3%, 7% and 27%, the last mostly in a few cases. Cross-sections typically moved under twofold, but at worst by over 10⁵ (in Ge). By the later, fuller set of those repeats, about one in nine distances between the minima, and one in seven Huang–Rhys factors, moved by 10% or more. Searching 26 crossings in all coordinates changed their barriers by about 20% of their mean, and lowered 5 by over 0.1 eV. In a small cell, VASP's HSE06 repeated 172 sums of the two relaxation energies to 0.3% of their mean in the wider gaps, and to 0.5% in the narrower. In one more it ended in another electronic state, and was 55% higher. A barrier that rests on an extended curve is rough. Searching 61 defects again, with three times the random moves, found a lower state at 7 of their 183 stable charges (4%).", "definitions": "Q is the mass-weighted distance along the straight line from the higher charge's minimum (x = 0) to the lower's (x = 1). A charge's relaxation energy is its energy at the other's structure above its own minimum. Its phonon energy is from the cell's curvature along Q about that minimum, and its Huang–Rhys factor counts the phonons in its relaxation. A barrier on the curves is the least classical energy at which the two states meet, with the carrier at its band's edge. Tunnelling or a crossing off the line can make a real activation energy far lower, and a repulsive centre's field adds to it. Marcus's is (released − λ)²/4λ, for the mean relaxation energy λ, where the two are within twofold. A capture is inverted if it releases more than the final charge's relaxation energy. Light's energies are vertical ones, between the level and that band's edge. They're given where they lie in the gap and both charges keep the carrier on the defect, and don't show that it glows. A width is at half height, for a Gaussian. It takes one vibration along the line for all those in the cell, and so is narrower than they would give wherever soft and stiff ones both take part. A cross-section is for direct capture by many phonons alone, into one final structure, and is the coefficient over √(3kT/m), with the density-of-states mass. It leaves out capture through excited or hydrogen-like states, other vibrations, Auger capture and light, so a real one can be far larger. The carrier is taken to be in its band, though many oxides trap holes by themselves. A host's atom between the sites, with an empty site beside it, has sometimes just swung aside by about 1 Å, with its bonds whole. A small v is a vacancy.", "notes_with_values_in_HSE06_unless_they_name_another_method": ["In this host HSE06 traps a hole with no defect, about 0.11 eV from its band's edge. So a defect binds one only by as much as its level is deeper than that."], "band_gap_eV": {"HSE06": 5.72, "DD-r²SCAN": 6.58, "HISS": 6.58, "r²SCAN": 4.59}, "level_above_valence_band_eV": {"HSE06": 5.17, "DD-r²SCAN": 5.62, "HISS": 5.87, "r²SCAN": 4.31}, "distance_between_the_minima_u½Å": {"HSE06": 1.97, "DD-r²SCAN": 2.01, "HISS": 1.97, "r²SCAN": 1.92}, "longest_move_of_an_atom_Å": {"HSE06": 0.12, "DD-r²SCAN": 0.13, "HISS": 0.12, "r²SCAN": 0.11}, "part_of_each_relaxation_energy_from_ions_beyond_the_cell_eV": 0.28, "states": [{"charge": 0, "net_spin_μB": 0, "structure_in_HSE06": "One Zr lies on a 7-fold site of Hf, with 6 O at 2.04 to 2.25 Å. A 4-fold site of O is empty, 2.15 Å from the Zr.", "relaxation_energy_eV": {"HSE06": 0.81, "DD-r²SCAN": 0.86, "HISS": 0.88, "r²SCAN": 0.75}, "phonon_energy_meV": {"HSE06": 33, "DD-r²SCAN": 34, "HISS": 35, "r²SCAN": 32}, "Huang_Rhys_factor": {"HSE06": 19.0, "DD-r²SCAN": 20.0, "HISS": 20.0, "r²SCAN": 18.0}}, {"charge": -1, "net_spin_μB": 1, "structure_in_HSE06": "One Zr lies on a 7-fold site of Hf, with 6 O at 2.11 to 2.27 Å. A 4-fold site of O is empty, 2.04 Å from the Zr.", "relaxation_is_a_rough_one_from_an_extended_curve_in": "r²SCAN", "relaxation_energy_eV": {"HSE06": 0.73, "DD-r²SCAN": 0.79, "HISS": 0.81, "r²SCAN": 0.64}, "phonon_energy_meV": {"HSE06": 32, "DD-r²SCAN": 33, "HISS": 35, "r²SCAN": 30}, "Huang_Rhys_factor": {"HSE06": 17.0, "DD-r²SCAN": 18.0, "HISS": 19.0, "r²SCAN": 15.0}}], "electron_capture": {"reaction": "Zr_Hf–v_O(0) + e⁻ → Zr_Hf–v_O(-1)", "centre": "neutral", "energy_released_eV": {"HSE06": 0.55, "DD-r²SCAN": 0.96, "HISS": 0.71, "r²SCAN": 0.28}, "barrier_rests_on_an_extended_curve_in": "DD-r²SCAN", "barrier_on_the_curves_eV": {"HSE06": 0.01, "DD-r²SCAN": 0.01, "HISS": 0.0, "r²SCAN": 0.06}, "Marcus's_barrier_eV": {"HSE06": 0.01, "DD-r²SCAN": 0.01, "HISS": 0.01, "r²SCAN": 0.06}, "emitted_light_eV": {"DD-r²SCAN": 0.17}, "absorbed_light_that_frees_the_carrier_eV": {"HSE06": 1.36, "DD-r²SCAN": 1.81, "HISS": 1.59, "r²SCAN": 1.02}, "direct_multiphonon_cross_section_at_300_K_cm²": {"HSE06": 1.1e-14, "DD-r²SCAN": 1.4e-14, "HISS": 1.4e-14, "r²SCAN": 2.1e-15}, "its_range_among_the_hybrids_in_decades": 0.1, "in_HSE06": {"coupling_eV_per_u½Å": 0.037, "coupling_taken_at": "Zr_Hf–v_O(-1)", "Sommerfeld_factor_at_300_K": 1.0, "coefficient_at_300_K_cm³_per_s": 1e-07, "cross_section_cm²": {"150 K": 1.7e-14, "450 K": 8.1e-15}, "its_activation_energy_near_300_K_eV": -0.02}}, "hole_capture": {"reaction": "Zr_Hf–v_O(-1) + h⁺ → Zr_Hf–v_O(0)", "centre": "attractive", "energy_released_eV": {"HSE06": 5.17, "DD-r²SCAN": 5.62, "HISS": 5.87, "r²SCAN": 4.31}, "barrier_on_the_curves_eV": {"HSE06": "over 2.5", "DD-r²SCAN": "over 2.5", "HISS": "over 2.5", "r²SCAN": "over 2.5"}, "Marcus's_barrier_eV": {"HSE06": "over 2.5", "DD-r²SCAN": "over 2.5", "HISS": "over 2.5", "r²SCAN": "over 2.5"}, "emitted_light_eV": {"HSE06": 4.36, "DD-r²SCAN": 4.77, "HISS": 4.99, "r²SCAN": 3.56}, "its_width_at_0_K_eV": {"HSE06": 0.48, "DD-r²SCAN": 0.49, "HISS": 0.5, "r²SCAN": 0.47}, "absorbed_light_that_frees_the_carrier_eV": {"DD-r²SCAN": 6.41}, "doubts_on_the_cross_section": "In HSE06 the capture releases over three times its relaxation energy, where one vibration gives far too little, and other routes usually take over. An attractive centre often captures much faster through its hydrogen-like states.", "direct_multiphonon_cross_section_at_300_K_cm²": {"HSE06": "under 1e-24", "DD-r²SCAN": "under 1e-24", "HISS": "under 1e-24", "r²SCAN": "under 1e-24"}, "in_HSE06": {"coupling_eV_per_u½Å": 0.0078, "coupling_taken_at": "Zr_Hf–v_O(0)", "Sommerfeld_factor_at_300_K": 15.0}}, "agreement_between_methods": {"the_level_lies": {"in the gap's upper half": "HSE06, DD-r²SCAN, HISS and r²SCAN"}, "the_lower_barrier_on_the_curves_is": {"the electron's": "HSE06, DD-r²SCAN, HISS and r²SCAN"}, "the_electron's_capture_is": {"not inverted": "HSE06, HISS and r²SCAN", "inverted": "DD-r²SCAN"}, "the_hole's_capture_is": {"inverted": "HSE06, DD-r²SCAN, HISS and r²SCAN"}, "range_of_λ_among_the_hybrids_as_percent_of_its_mean": 9}, "atoms_in_HSE06": {"orbital_that_takes_the_carrier": "By Löwdin's projections at x = 0.5 and one k-point, which can make like atoms differ, it has 42% on Zr1 (mostly d), 15% on Hf1 (mostly d), 9% on Hf2 (mostly d) and 7% on Hf3 (mostly d), and 3% on the half of the atoms that is furthest from the defect.", "bonds_and_near_distances_that_change_most_Å_from_0_to_-1": ["Hf1–Zr1 3.414 → 3.266", "Hf2–Zr1 3.399 → 3.277", "Hf3–Zr1 3.468 → 3.359", "O2–Zr1 2.088 → 2.175", "O4–Zr1 2.163 → 2.245", "O1–Zr1 2.043 → 2.110", "Hf1–O9 2.135 → 2.184", "Hf4–O1 2.050 → 2.005", "O7–Hf5 2.175 → 2.134"], "shortest_distances_between_a_vacancy's_neighbours_Å": ["Hf–Zr 3.40 → 3.28 (3.41 in the perfect crystal)", "Hf–Zr 3.41 → 3.27 (3.44 in the perfect crystal)", "Hf–Zr 3.47 → 3.36 (3.46 in the perfect crystal)", "Hf–Hf 3.45 → 3.43 (3.44 in the perfect crystal)", "Hf–Hf 3.55 → 3.45 (3.56 in the perfect crystal)", "Hf–Hf 4.03 → 3.97 (4.02 in the perfect crystal)"], "columns": "atom | place at x = 0, in Å from the defect's middle | move to x = 1, in Å | moments at x = 0 and 1, in μB | Bader charges likewise", "nearest_atoms": ["Zr1 | 0.78 -0.55 -0.49 | -0.07 0.06 0.07 | 0.00 0.42 | 2.04 1.80", "O1 | 1.97 0.94 -1.21 | 0.05 -0.01 -0.05 | 0.00 0.03 | -1.35 -1.36", "O2 | 2.52 -1.67 -0.18 | 0.01 0.01 0.01 | 0.00 0.01 | -1.35 -1.35", "Hf1 | -1.42 2.02 -0.92 | 0.05 -0.04 0.04 | 0.00 0.14 | 2.52 2.41", "O3 | 1.52 0.09 1.41 | -0.02 -0.03 0.05 | 0.00 0.01 | -1.38 -1.38", "O4 | 0.12 -2.05 -1.91 | -0.02 0.00 -0.01 | 0.00 0.01 | -1.40 -1.41", "O5 | -0.36 0.48 -2.09 | -0.02 0.01 -0.03 | 0.00 0.02 | -1.42 -1.42", "Hf2 | 0.37 1.59 2.11 | -0.01 0.01 -0.04 | 0.00 0.09 | 2.57 2.49", "Hf3 | -1.87 -1.01 1.70 | 0.01 0.01 -0.01 | 0.00 0.08 | 2.62 2.52", "O6 | -0.31 -2.10 0.72 | -0.01 -0.05 0.01 | 0.00 0.02 | -1.42 -1.42", "O7 | -0.32 3.01 0.71 | -0.01 0.07 0.02 | 0.00 0.02 | -1.43 -1.43", "O8 | -1.20 0.48 3.05 | -0.01 0.01 0.00 | 0.00 0.00 | -1.43 -1.43", "Hf4 | 3.69 2.03 -0.93 | -0.01 -0.01 -0.01 | 0.00 0.02 | 2.77 2.75", "Hf5 | -1.87 4.18 1.69 | -0.01 0.00 0.01 | 0.00 0.01 | 2.77 2.76", "O9 | -2.16 2.67 -2.81 | 0.01 0.00 0.01 | 0.00 0.00 | -1.36 -1.36"]}, "curves_in_HSE06": {"columns": "x | Q in u½Å | the cell's energy in eV above its own minimum, of Zr_Hf–v_O(0) | of Zr_Hf–v_O(-1). Brackets mark a point that the curve leaves out, as one charge's electrons are changing their state there or before it, and a dash one that wasn't obtained.", "points": ["-2.29 | -4.52 | 2.591 | –", "-1.67 | -3.29 | 1.394 | –", "-1.08 | -2.14 | 0.596 | –", "-0.52 | -1.02 | 0.138 | (0.793)", "0.00 | 0.00 | 0.000 | 0.442", "0.25 | 0.49 | 0.032 | 0.258", "0.50 | 0.99 | 0.130 | 0.117", "0.75 | 1.48 | 0.294 | 0.030", "1.00 | 1.97 | 0.524 | 0.000", "1.54 | 3.04 | 1.257 | 0.147", "2.09 | 4.12 | 2.325 | 0.607", "2.65 | 5.22 | 3.740 | 1.405", "3.23 | 6.36 | 5.576 | 2.604"]}, "host_crystal": {"primitive_cell_Å": ["5.1136 0.0000 -0.0068", "0.0000 5.1816 0.0000", "-0.8647 0.0000 5.2237"], "supercell_matrix": [[-1, 2, -1], [1, 2, 1], [2, -1, -1]], "nearest_image_Å": 12.4, "means_over_directions_in_r²SCAN": {"optical_permittivity": 4.55, "static_permittivity": 17.6, "mean_longitudinal_optical_phonon_meV": 83}, "masses_of_one_band_and_valley_in_HSE06": {"electron": {"density_of_states": 1.6, "harmonic_mean": 1.3}, "hole": {"density_of_states": 3.1, "harmonic_mean": 2.7}}}, "run_times": ["HSE06 relaxation and search for lower electronic states in our DFT code, 3 runs (143 atoms): 30 to 36 s each on one H200.", "HSE06 in our DFT code: both charges' relaxations, the points of both curves, and the searches for lower electronic states (143 atoms): 204 s on one H200.", "HSE06 relaxation of the perfect supercell, and band edges in the primitive cell, in our DFT code (144 atoms): 19 s on one H200.", "HSE06 electron–phonon couplings with the band edges in our DFT code (143 atoms): 164 s on one H200.", "DD-r²SCAN in our DFT code: both charges' relaxations, the points of both curves, and the searches for lower electronic states (143 atoms): 264 s on one H200.", "DD-r²SCAN relaxation of the perfect supercell, and band edges in the primitive cell, in our DFT code (144 atoms): 17 s on one H200.", "HISS in our DFT code: both charges' relaxations, the points of both curves, and the searches for lower electronic states (143 atoms): 256 s on one H200.", "HISS relaxation of the perfect supercell, and band edges in the primitive cell, in our DFT code (144 atoms): 49 s on one H200.", "r²SCAN in our DFT code: both charges' relaxations, the points of both curves, and the searches for lower electronic states (143 atoms): 1,396 s on 32 vCPUs (Intel Xeon).", "r²SCAN relaxation of the perfect supercell, and band edges in the primitive cell, in our DFT code (144 atoms): 20 s on 32 vCPUs (AMD EPYC)."]}